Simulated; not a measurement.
{"material": "amorphous Hf₆₆Ta₂₁Si₁₃ oxide", "family": "amorphous high-κ oxides", "design": {"base": "Hf", "second": "Si", "second_percent": 13, "third": "Ta", "third_percent": 21, "fourth": null, "fourth_percent": 0, "nitrogen": 0}, "nominal_atomic_percent": {"Hf": 21.26, "O": 67.79, "Si": 4.19, "Ta": 6.76}, "method": "One cell of this glass, which learned potentials quenched from the melt and DFT then relaxed. One cell's values scatter about the glass's. Springs kept the hot anions from pairing. So fast a quench leaves more disorder than a real glass has, and the composition may really crystallise or unmix. VASP then calculated the cells in r²SCAN+rVV10 at one k-point, without spin. A cell counts as relaxed if no force is over 0.15 eV/Å. A learned potential proposes how the ions follow a strain or a field, and directions in which it slides are pinned. That can leave one cell's modulus a fifth too high. The moduli are Voigt's averages, an upper bound. Neighbours are counted within 1.32 times the cation's usual distance to its three nearest anions, and their means are over the cations. The mean bond length averages each kind of bond's median. The formation energy is from the elements' crystals and molecules, whose runs had their own cutoff and k-meshes, with no correction. The electrons' responses are plain r²SCAN's. The spectrum is of independent electrons on a finer mesh, with the empty bands raised by HSE06's shift. Tauc's line is fitted where α is 30,000 to 200,000 per cm, and no gap is given where it ends well below the cells' lowest transitions. The index is at 633 nm, from ε∞ in a finite field, with that spectrum's dispersion.", "check_against_measurements": {"summary": "Against measurements on dense films and bulk glasses of oxides and oxynitrides, this method's mean error, and its root-mean-square error in a change, were: density 1% low and 5% (45 cases); Young's modulus 18% low and 21% (29 cases); index 1% high and 3% (34 cases); dielectric constant κ 3% low and 37% (76 cases); Tauc gap 13% low and 23% (31 cases, and 1 with no value). Over amorphous materials of all sorts, they were 1% high and 2% for 50 bond lengths, and 1% high and 13% for 53 coordination numbers. No formation energy or thermal conductivity was compared.", "properties": {"density": {"bar": "met", "least_change_taken_as_resolved": "12%"}, "Young's modulus": {"bar": "missed, with an error in a change of 21% (23% among films), against a bar of 11% and 64% for predicting no change", "least_change_taken_as_resolved": "26%"}, "refractive index": {"bar": "missed, with an error in a change of 4.1% among films, against a bar of 3.5% and 19% for predicting no change", "least_change_taken_as_resolved": "7%"}, "dielectric constant κ": {"bar": "missed, with an error in a change of 37% (45% among films), against a bar of 15% and 90% for predicting no change", "least_change_taken_as_resolved": "57%"}, "Tauc gap": {"bar": "missed, with an error in a change of 23%, against a bar of 9% and 39% for predicting no change", "least_change_taken_as_resolved": "26%"}, "mean bond length": {"bar": "missed, with an error in a change of 2.7% among films, against a bar of 2% and 22% for predicting no change", "least_change_taken_as_resolved": "4%"}, "mean coordination number": {"bar": "missed, with an error in a change of 13% (15% among films), against a bar of 10% and 69% for predicting no change", "least_change_taken_as_resolved": "17%"}}}, "atoms_in_the_cell": {"Hf": 21, "O": 65, "Si": 4, "Ta": 6}, "density_g_per_cm3": 8.32, "youngs_modulus_gpa": 130.244, "mean_coordination": 5.903, "mean_bond_length_angstrom": 2.035, "formation_energy_ev_per_atom": -3.494, "static_dielectric_constant": 19.161, "refractive_index": 2.044, "tauc_gap_ev": 5.061, "bulk_modulus_gpa": 108.898, "shear_modulus_gpa": 50.068, "electronic_dielectric_constant": 4.052, "hse06_gap_between_levels_at_gamma_ev": 5.116, "failures": [], "structure_from_the_learned_potential": {"cubic_cell_side_angstrom": 10.659, "positions_angstrom": {"Hf": [[10.094, 2.693, 8.219], [5.113, 0.369, 6.541], [4.728, 1.924, 10.048], [3.397, 6.921, 2.647], [4.624, 4.942, 0.29], [3.204, 6.599, 5.697], [9.341, 10.192, 7.809], [3.479, 2.924, 2.677], [6.677, 7.675, 7.246], [3.758, 7.658, 9.46], [0.917, 2.736, 4.983], [0.161, 6.118, 3.057], [2.218, 4.655, 8.809], [2.323, 9.862, 5.061], [9.334, 8.883, 4.15], [9.12, 9.199, 0.72], [6.329, 1.694, 2.278], [2.122, 0.971, 7.86], [9.485, 5.323, 5.95], [7.159, 6.977, 2.097], [6.207, 5.325, 5.08]], "O": [[0.273, 6.119, 7.165], [10.058, 2.166, 1.389], [5.616, 0.584, 8.568], [7.348, 8.483, 3.837], [7.734, 6.406, 6.058], [10.081, 3.269, 6.285], [9.867, 6.99, 4.669], [5.22, 3.101, 1.118], [2.126, 8.645, 10.301], [8.749, 1.418, 7.231], [7.259, 6.426, 8.724], [1.436, 2.981, 7.746], [6.309, 0.867, 0.281], [4.598, 9.538, 10.65], [3.383, 4.813, 1.954], [10.56, 4.778, 1.631], [3.134, 9.15, 2.297], [0.104, 8.743, 7.928], [5.14, 6.667, 6.426], [7.54, 9.309, 8.14], [3.624, 1.244, 1.387], [2.516, 7.255, 7.787], [5.354, 3.812, 6.006], [9.184, 7.523, 2.222], [1.507, 8.108, 5.792], [8.529, 3.885, 0.187], [3.827, 2.081, 7.063], [1.395, 7.169, 1.717], [5.943, 9.25, 5.911], [2.926, 3.257, 4.791], [3.048, 0.776, 9.621], [0.281, 3.579, 9.918], [8.548, 10.447, 9.936], [4.062, 5.689, 9.123], [1.486, 0.944, 5.839], [5.349, 7.704, 2.685], [5.948, 10.492, 2.778], [5.932, 3.651, 9.36], [5.087, 2.465, 3.577], [4.176, 0.032, 4.687], [8.721, 4.265, 8.181], [10.642, 4.552, 4.371], [7.824, 2.105, 3.426], [1.504, 6.129, 9.948], [7.228, 8.59, 0.505], [7.875, 3.964, 5.412], [5.401, 8.439, 8.701], [10.28, 7.925, 10.487], [7.111, 5.502, 3.312], [10.01, 1.574, 4.338], [3.014, 4.754, 6.815], [3.708, 8.245, 4.543], [0.997, 10.581, 1.139], [6.673, 1.281, 5.705], [9.104, 9.7, 5.872], [3.188, 10.098, 7.025], [9.166, 10.277, 2.446], [4.009, 6.883, 0.658], [0.64, 9.892, 3.813], [1.96, 6.273, 4.001], [1.568, 2.032, 3.081], [0.216, 0.783, 8.544], [3.296, 3.491, 10.006], [4.386, 5.753, 4.218], [6.553, 5.688, 0.519]], "Si": [[1.097, 7.424, 0.137], [0.975, 7.606, 7.259], [3.825, 3.463, 6.159], [10.071, 3.628, 0.649]], "Ta": [[2.959, 10.2, 0.809], [5.479, 9.181, 3.978], [7.435, 4.755, 9.515], [8.276, 2.145, 5.288], [6.473, 9.887, 9.784], [0.09, 0.82, 2.554]]}}, "structure_relaxed_by_dft": {"cubic_cell_side_angstrom": 10.611, "positions_angstrom": {"Hf": [[9.988, 2.727, 8.22], [5.078, 0.373, 6.513], [4.705, 1.9, 9.964], [3.381, 6.868, 2.636], [4.617, 4.901, 0.268], [3.169, 6.567, 5.68], [9.28, 10.185, 7.815], [3.467, 2.898, 2.693], [6.633, 7.667, 7.177], [3.739, 7.616, 9.424], [0.924, 2.713, 5.035], [0.134, 6.08, 3.074], [2.183, 4.617, 8.76], [2.319, 9.805, 5.016], [9.291, 8.854, 4.153], [9.131, 9.189, 0.738], [6.337, 1.714, 2.25], [2.081, 0.958, 7.829], [9.416, 5.281, 5.978], [7.155, 6.968, 2.087], [6.174, 5.304, 5.045]], "O": [[0.305, 6.084, 7.153], [10.126, 2.19, 1.378], [5.584, 0.57, 8.526], [7.311, 8.43, 3.822], [7.701, 6.403, 6.018], [9.958, 3.186, 6.25], [9.817, 6.96, 4.679], [5.202, 3.073, 1.088], [2.108, 8.599, 10.265], [8.63, 1.451, 7.297], [7.16, 6.401, 8.658], [1.373, 2.972, 7.613], [6.275, 0.857, 0.277], [4.572, 9.488, 0.01], [3.353, 4.77, 1.922], [10.317, 4.843, 1.565], [3.115, 9.122, 2.324], [0.111, 8.741, 7.905], [5.109, 6.646, 6.371], [7.52, 9.243, 8.137], [3.577, 1.239, 1.403], [2.517, 7.251, 7.747], [5.35, 3.799, 6.027], [9.175, 7.536, 2.241], [1.484, 8.077, 5.757], [8.579, 3.623, 10.513], [3.794, 2.075, 7.082], [1.383, 7.115, 1.72], [5.921, 9.227, 5.876], [2.933, 3.218, 4.798], [3.01, 0.741, 9.591], [0.417, 3.62, 9.858], [8.523, 10.419, 9.914], [4.05, 5.656, 9.067], [1.447, 0.891, 5.835], [5.33, 7.652, 2.669], [5.959, 10.47, 2.767], [5.911, 3.613, 9.253], [5.107, 2.478, 3.564], [4.152, 0.055, 4.651], [8.74, 4.413, 8.021], [0.0, 4.507, 4.375], [7.833, 2.153, 3.395], [1.549, 6.107, 9.911], [7.22, 8.555, 0.526], [7.821, 3.964, 5.372], [5.365, 8.413, 8.651], [10.208, 7.851, 10.425], [7.095, 5.475, 3.278], [9.978, 1.547, 4.344], [2.997, 4.736, 6.797], [3.709, 8.2, 4.54], [0.925, 10.455, 1.138], [6.638, 1.279, 5.673], [9.033, 9.703, 5.865], [3.172, 10.042, 6.991], [9.079, 10.273, 2.467], [4.047, 6.84, 0.662], [0.621, 9.826, 3.794], [1.939, 6.24, 3.991], [1.589, 1.972, 3.134], [0.189, 0.827, 8.548], [3.301, 3.452, 9.926], [4.345, 5.69, 4.19], [6.62, 5.587, 0.499]], "Si": [[1.079, 7.378, 0.144], [0.967, 7.589, 7.235], [3.823, 3.451, 6.163], [10.069, 3.614, 0.589]], "Ta": [[2.911, 10.154, 0.806], [5.447, 9.148, 3.942], [7.393, 4.732, 9.415], [8.245, 2.147, 5.27], [6.435, 9.82, 9.763], [0.081, 0.818, 2.58]]}}, "run_times": ["melt and quench on the learned potential PET-MAD-S 1.6 (with VASP's single points, to correct its pressure), 6 runs (96 to 103 atoms): 4,534 to 7,980 s each on 4 vCPUs (AMD EPYC).", "r²SCAN+rVV10 relaxation in VASP, 6 runs (96 to 103 atoms): 300 to 1,024 s each on 16 vCPUs (AMD EPYC, Intel Xeon).", "r²SCAN response to a field in VASP, 4 runs (96 to 103 atoms): 940 to 1,928 s each on 16 vCPUs (AMD EPYC, Intel Xeon).", "r²SCAN+rVV10 force constants in VASP, 4 runs (96 to 103 atoms): 674 to 1,327 s each on 16 vCPUs (AMD EPYC).", "r²SCAN+rVV10 elastic constants in VASP, 5 runs (96 to 103 atoms): 834 to 1,449 s each on 16 vCPUs (AMD EPYC).", "HSE06 levels in VASP, 4 runs (96 to 103 atoms): 261 to 306 s each on 16 vCPUs (AMD EPYC).", "r²SCAN optical spectrum in VASP, 4 runs (96 to 103 atoms): 437 to 767 s each on 16 vCPUs (AMD EPYC, Intel Xeon).", "r²SCAN response to a field in VASP (again, by damped steps, as the Born charges had missed their sum rule) (99 atoms): 1,684 s on 16 vCPUs (Intel Xeon).", "r²SCAN+rVV10 elastic constants in VASP, with no result: 1,272 s on 16 vCPUs (AMD EPYC)."]}